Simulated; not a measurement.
{"formula": "In2Se2S", "space_group": "I4_1md", "property": "infrared spectrum", "method": {"name": "r²SCAN+rVV10, from the harmonic vibrations at Γ and the Born charges, with the response to a field in r²SCAN", "program": "dft", "known_error": "In our tests of r²SCAN on 200 measured infrared and Raman lines of 41 crystals, half of the frequencies were within 1.6% and nine in ten within 7%, soft ones worst, but no intensity was compared with a measurement."}, "notes": ["By symmetry, the optical modes are 5B1 + 2B2, seen in Raman spectra alone; 4A1 + 7E, seen in both Raman and infrared spectra; and 2A2, seen in neither.", "Only a few kinds of bond are examined in naming a mode's motion, so it may also stretch others.", "The lines are at their harmonic, transverse frequencies. Stability away from Γ wasn't calculated. Intensities are areas, averaged over directions and for a mole of the formula as it's written. A relative one has the largest as 100, and is null where symmetry forbids the line. Brackets give the direction of the field that is absorbed. Only the main shares of the kinetic energy are given.", "The remaining notes are on the crystal's structure and ground state.", "The gap in r²SCAN+rVV10 is typically 20 to 30% too narrow, by our tests."], "caution": "Some of these results are doubtful; see the notes after them.", "values": {"infrared_active_lines": 11, "strongest_line_cm-1": 342, "its_intensity_km_per_mol": 338, "total_intensity_km_per_mol": 951, "highest_polar_longitudinal_frequency_cm-1": 359, "lines": [{"frequency_cm-1": 31, "symmetry": "B2", "relative_intensity": null, "raman_active": true, "kinetic_energy": "In 61%, Se 39%"}, {"frequency_cm-1": 39, "symmetry": "E (⊥ c)", "relative_intensity": 0, "raman_active": true, "kinetic_energy": "In 66%, Se 24%"}, {"frequency_cm-1": 55, "symmetry": "E (⊥ c)", "relative_intensity": 6, "raman_active": true, "kinetic_energy": "S 39%, In 34%, Se 26%"}, {"frequency_cm-1": 65, "symmetry": "A2", "relative_intensity": null, "raman_active": false, "kinetic_energy": "In 72%, Se 28%"}, {"frequency_cm-1": 73, "symmetry": "B1", "relative_intensity": null, "raman_active": true, "kinetic_energy": "In 57%, Se 25%, S 18%"}, {"frequency_cm-1": 79, "symmetry": "E (⊥ c)", "relative_intensity": 0, "raman_active": true, "kinetic_energy": "S 54%, Se 27%, In 19%"}, {"frequency_cm-1": 107, "symmetry": "A1 (∥ c)", "relative_intensity": 8, "raman_active": true, "kinetic_energy": "In 64%, Se 26%"}, {"frequency_cm-1": 140, "symmetry": "B1", "relative_intensity": null, "raman_active": true, "kinetic_energy": "In 53%, Se 44%"}, {"frequency_cm-1": 153, "symmetry": "B2", "relative_intensity": null, "raman_active": true, "kinetic_energy": "Se 61%, In 39%"}, {"frequency_cm-1": 163, "symmetry": "A2", "relative_intensity": null, "raman_active": false, "kinetic_energy": "Se 72%, In 28%"}, {"frequency_cm-1": 164, "symmetry": "E (⊥ c)", "relative_intensity": 81, "raman_active": true, "kinetic_energy": "Se 60%, In 39%"}, {"frequency_cm-1": 192, "symmetry": "A1 (∥ c)", "relative_intensity": 33, "raman_active": true, "kinetic_energy": "Se 62%, In 29%"}, {"frequency_cm-1": 197, "symmetry": "E (⊥ c)", "relative_intensity": 13, "raman_active": true, "kinetic_energy": "Se 75%, In 23%"}, {"frequency_cm-1": 200, "symmetry": "A1 (∥ c)", "relative_intensity": 14, "raman_active": true, "kinetic_energy": "Se 73%, In 18%"}, {"frequency_cm-1": 202, "symmetry": "E (⊥ c)", "relative_intensity": 5, "raman_active": true, "kinetic_energy": "Se 49%, In 49%"}, {"frequency_cm-1": 208, "symmetry": "B1", "relative_intensity": null, "raman_active": true, "kinetic_energy": "In 50%, Se 49%"}, {"frequency_cm-1": 216, "symmetry": "B1", "relative_intensity": null, "raman_active": true, "kinetic_energy": "Se 79%"}, {"frequency_cm-1": 304, "symmetry": "B1", "relative_intensity": null, "raman_active": true, "kinetic_energy": "S 67%, In 30%", "motion": "stretches In–S"}, {"frequency_cm-1": 307, "symmetry": "A1 (∥ c)", "relative_intensity": 20, "raman_active": true, "kinetic_energy": "S 63%, In 35%", "motion": "stretches In–S"}, {"frequency_cm-1": 342, "symmetry": "E (⊥ c)", "relative_intensity": 100, "raman_active": true, "kinetic_energy": "S 84%, In 15%", "motion": "stretches In–S"}]}, "structure": {"cell": {"a": 7.421, "c": 11.952}, "sites": [["In", "8b", 0, 0.2388, 0], ["Se", "8b", 0, 0.24, 0.2171], ["S", "4a", 0, 0, 0.6297]], "relaxed_in": "r²SCAN+rVV10", "starting_structure": "a calculated one from the Alexandria database"}, "ground_state": {"method": "r²SCAN+rVV10", "program": "dft", "energy_above_hull_meV_per_atom": 86, "magnetic_order": "none"}, "notes_on_the_results": {"notes": ["The second strongest line, at 164 cm⁻¹, is 81% as strong as the strongest, so a small error could make them change places.", "The Born charges, as means over directions and each element's atoms, are 2.55 for In, −1.71 for Se and −1.68 for S. A line's dipole needn't follow from the mean Born charges, since their principal values run from 1.77 to 3.69 for In, from −2.35 to −0.97 for Se and from −3.00 to −0.76 for S.", "The stiffness against its softest strain is too small, or too uncertain, to tell whether the structure is mechanically stable."]}, "run_times": {"this_property": ["r²SCAN+rVV10 finite-difference Γ-point phonons with their ground state (10 atoms, 75 k-points): 1.7 min on 16 vCPUs (Intel Xeon).", "r²SCAN DFPT permittivity and Born charges with their ground state (10 atoms, 75 k-points, further k-points of its own for the field's response): 24 s on 16 vCPUs (AMD EPYC).", "Together these used 33 vCPU-minutes."]}}